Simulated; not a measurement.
{"formula": "Mg4AgAu5", "space_group": "P4/mmm", "property": "relaxed structure and formation energy", "method": {"name": "r²SCAN", "program": "dft", "known_error": "On alloys and other crystals with few anions or none in our tests, it missed measured formation enthalpies by 0.05 eV per atom and volumes by 1.5% on average. Its competing phases and elements may have used any of our builds. Put on one zero, their energies agreed within 0.13 meV per atom in nine of ten, but about one magnetic run in fifty ended in another state."}, "notes": ["A learned potential took the relaxation's first steps, and DFT finished it. No distortion of lower symmetry was looked for, except any that an order of spins or orbitals brings, so the crystal may be unstable against one.", "The values with spin–orbit coupling rest on a further run, with no atom moved. All the others leave it out.", "The hull is built from a list of measured and predicted phases of these elements, in the same method. Most of those were relaxed by a learned potential and then loosely by DFT, which in a few left the potential's cell as it was.", "In our tests the cohesive energies of 22 transition metals missed by 0.4 eV per atom on average, and a compound carries its elements' errors in proportion.", "The states at the Fermi level are averaged over about 0.1 eV.", "A label such as Mg1 counts that element's sites, in the structure's order.", "The formation energy is relative to hcp Mg, fcc Ag and fcc Au.", "Our list of phases has no other structure of this formula, so none was compared."], "structure": {"cell": {"a": 3.274, "c": 16.309}, "sites": [["Mg", "2g", 0, 0, 0.1983], ["Mg", "2g", 0, 0, 0.3995], ["Ag", "1a", 0, 0, 0], ["Au", "1d", 0.5, 0.5, 0.5], ["Au", "2h", 0.5, 0.5, 0.1046], ["Au", "2h", 0.5, 0.5, 0.2997]], "relaxed_in": "r²SCAN", "before_relaxation": {"source": "a calculated one from the Alexandria database", "space_group": "P4/mmm", "cell": {"a": 3.353, "c": 16.018}, "sites": [["Mg", "2g", 0, 0, 0.1977], ["Mg", "2g", 0, 0, 0.3998], ["Ag", "1a", 0, 0, 0], ["Au", "1d", 0.5, 0.5, 0.5], ["Au", "2h", 0.5, 0.5, 0.1052], ["Au", "2h", 0.5, 0.5, 0.2996]]}}, "values": {"formation_energy_eV_per_atom": -0.505, "energy_above_hull_meV_per_atom": 6, "cohesive_energy_eV_per_atom": 3.19, "band_gap_eV": 0.0, "states_at_fermi_level_per_eV_per_atom": 0.26, "unenhanced_sommerfeld_coefficient_mJ_per_K2_per_mol_of_atoms": 0.62, "density_g_per_cm3": 11.3, "volume_Å3_per_atom": 17.48, "magnetic_order": "none", "formation_energy_with_spin_orbit_eV_per_atom": -0.507, "band_gap_with_spin_orbit_eV": 0.0, "states_at_fermi_level_with_spin_orbit_per_eV_per_atom": 0.26, "dimensions_of_bonding": 3, "is_polar": false, "nearest_neighbours_Å": {"Mg–Au": 2.77, "Ag–Au": 2.88}, "neighbours": {"Mg1": "8 Au (4 at 2.77 and 4 at 2.85 Å), 1 Ag at 3.23 Å and 5 Mg (4 at 3.27 and 1 at 3.28 Å)", "Mg2": "8 Au (4 at 2.83 and 4 at 2.84 Å) and 6 Mg (4 at 3.27 and 2 at 3.28 Å)", "Ag": "8 Au at 2.88 Å, 2 Mg at 3.23 Å and 4 Ag at 3.27 Å", "Au1": "8 Mg at 2.84 Å and 6 Au at 3.27 Å", "Au2": "4 Mg at 2.77 Å, 4 Ag at 2.88 Å and 5 Au (1 at 3.18 and 4 at 3.27 Å)", "Au3": "8 Mg (4 at 2.83 and 4 at 2.85 Å) and 6 Au (1 at 3.18 and 5 at 3.27 Å)"}, "lowest_mixture_of_other_formulas": [{"formula": "MgAu", "space_group": "Pm-3m", "share_of_atoms": 0.533, "formation_energy_eV_per_atom": -0.61, "structure_is_from": "the Materials Project"}, {"formula": "Mg2Au3", "space_group": "I4/mmm", "share_of_atoms": 0.333, "formation_energy_eV_per_atom": -0.533, "structure_is_from": "Alexandria"}, {"formula": "Ag3Au", "space_group": "Pm-3m", "share_of_atoms": 0.133, "formation_energy_eV_per_atom": -0.059, "structure_is_from": "the Materials Project"}], "energy_above_that_mixture_meV_per_atom": 6}, "notes_on_the_results": {"notes": ["The relaxed crystal is itself among the listed phases, one from Alexandria.", "No lower state came from starting with parallel spins."]}, "run_times": {"relaxation_and_ground_state": ["The learned potential PET-MAD, first guess at the structure, which DFT may not use (10 atoms): 10 s on 4 vCPUs (Intel Xeon).", "r²SCAN single point, 5 runs (10 atoms): from 10 s (50 k-points, spin-polarised) to 19 s (484 k-points) on 4 vCPUs (AMD EPYC), summing to 69 s.", "r²SCAN relaxation, 2 runs (10 atoms): 10 s (484 k-points, 4 steps) and 11 s (256 k-points, 6 steps) on 16 vCPUs (AMD EPYC).", "r²SCAN single point with band energies (10 atoms, 288 k-points, bands at 141 k-points): 11 s on 16 vCPUs (AMD EPYC).", "r²SCAN single point with density of states (10 atoms, 98 k-points, 784-point k-mesh for the density of states): 20 s on 4 vCPUs (AMD EPYC).", "r²SCAN+SOC single point with density of states (10 atoms, 98 k-points, 784-point k-mesh for the density of states): 22 s on 16 vCPUs (AMD EPYC).", "Together these used 21 vCPU-minutes."]}}